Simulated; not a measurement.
{"formula": "GaAl3Sb4", "space_group": "P-43m", "property": "point defect", "of": {"defect": "Si on Ga's site"}, "method": {"name": "HSE06 supercell at one k-point, with the atoms held where r²SCAN+rVV10 left them after a search in PBEsol, and corrected for its size", "program": "VASP 6.6.1, with our DFT code for the band gap and the permittivities, and pydefect 0.10.1 for the correction", "known_error": "Twenty donors' levels were 0.13 eV from measured ones on average, but the eight deeper than 0.1 eV were 0.3 off and the worst 1.2."}, "notes": ["Charges from +1 to −1 were calculated, in a supercell of 48 atoms whose images lie 10.6 Å apart. There, at one mean-value k-point, away from Γ, VASP relaxed nine defect structures with PBEsol, and then, with r²SCAN+rVV10, the best at each charge that the defect held. A relaxation stops, often at its first step in the second functional, once it is predicted to gain under 4 meV more in the first or 8 meV in the second, and that gain is counted. One that runs out of steps may have up to 50 meV left. The size correction (after Kumagai and Oba) uses a static permittivity of 12.5.", "A DX centre isn't ruled out, since the search has missed that deep state of charge −1 in other such donors. Only the nearest neighbours are listed, so longer bonds may be left out.", "A shallow level's depth isn't the hybrid's own, since the model takes its mass and permittivity from the study in r²SCAN.", "The remaining notes are on the crystal's structure and ground state.", "Without spin–orbit coupling, a narrow gap in r²SCAN+rVV10 of a compound of Sb, Te, Hg or Tl can be too wide as well as too narrow.", "With spin–orbit coupling a gap in r²SCAN+rVV10 is usually too narrow, so it needn't be nearer the real one than the gap without."], "structure": {"cell": {"a": 6.146}, "sites": [["Ga", "1a", 0, 0, 0], ["Al", "3c", 0, 0.5, 0.5], ["Sb", "4e", 0.2494, 0.2494, 0.2494]], "relaxed_in": "r²SCAN+rVV10", "starting_structure": "an ordered model of a disordered alloy, made by putting other elements into a structure from the Materials Project or the Crystallography Open Database and relaxing it with the learned potential PET-OMat"}, "values": {"host_band_gap_eV": 1.12, "stable_charges": [1, 0], "transition_levels": [{"charges": "+1/0", "above_valence_band_eV": 1.11, "below_conduction_band_eV": 0.01, "kind": "shallow donor"}]}, "ground_state": {"method": "r²SCAN+rVV10", "program": "our DFT code", "energy_above_hull_meV_per_atom": 2, "magnetic_order": "none"}, "notes_on_the_results": {"notes": ["VASP then ran HSE06 on two of the defect's structures and on the perfect cell, with the atoms held. Those are the states that were stable in r²SCAN or might become so, and the hybrid hasn't tested any other charge. The valence-band top is the perfect cell's highest level, moved by r²SCAN's step from its k-point to the true top, and the gap of 1.1 eV is HSE06's by our DFT code. These values leave out spin–orbit coupling, which narrows the ground state's gap by 0.21 eV.", "As the Fermi level rises through the gap, the defect's charge goes from +1 to 0. (+1/0) is shallow: no deeper state of its electron was found, and a hydrogen-like model with a calculated band mass of 0.14 free-electron masses binds it by roughly 0.012 eV. No negative state was found to be stable in the gap.", "Counting from the valence-band top, the study from r²SCAN+rVV10's energies, in the same gap, has (+1/0) shallow, about 0.012 eV from the conduction-band bottom by a hydrogen-like model.", "At a charge of +1, it has 4 Sb at 2.62 Å, where Ga had 4 Sb at 2.65 Å."]}, "run_times": {"this_property": ["Our DFT code, r²SCAN single point, 2 runs (8 atoms): 5 s (54 k-points) and 8 s (256 k-points) on 4 vCPUs (AMD EPYC).", "Our DFT code, r²SCAN single point with band energies, 3 runs (8 atoms, 5×5×5 k-mesh): from 6 s (bands at 4 k-points) to 11 s (bands at 36 k-points) on 4 vCPUs (AMD EPYC), summing to 23 s.", "Our DFT code, HSE06 single point (8 atoms, 54 k-points): 17 s on 16 vCPUs (AMD EPYC).", "Our DFT code, r²SCAN DFPT Γ-point phonons, permittivity and Born charges with their ground state (8 atoms, 5×5×5 k-mesh, 7×7×7 k-mesh for the density and further k-points of its own for the field's response): 27 s on 16 vCPUs (AMD EPYC).", "pydefect, finite-size charge corrections, 9 runs: 2 to 3 s each on 4 vCPUs (AMD EPYC), summing to 25 s.", "Its runs, timed or not, include those on the perfect crystal, and the semilocal search for the defect's structures."]}}